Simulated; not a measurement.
{"formula": "NaLi2PdF8", "space_group": "P2/m", "property": "relaxed structure and formation energy", "method": {"name": "r²SCAN", "program": "dft", "known_error": "On oxides and halides in our tests, it missed measured formation enthalpies by 0.07 eV per atom and volumes by 1% on average. Its competing phases and elements may have used any of our builds. Put on one zero, their energies agreed within 0.13 meV per atom in nine of ten, but about one magnetic run in fifty ended in another state."}, "notes": ["The hull is built from a list of measured and predicted phases of these elements, in the same method. Most of those were relaxed by a learned potential and then loosely by DFT, which in a few left the potential's cell as it was.", "In our tests the cohesive energies of 22 transition metals missed by 0.4 eV per atom on average, and a compound carries its elements' errors in proportion.", "A label such as F1 counts that element's sites, in the structure's order.", "The formation energy is relative to bcc Na, bcc Li, fcc Pd (ferromagnetic in r²SCAN, unlike the real metal; the moments lower that metal by about 10 meV per Pd atom) and F₂ molecules.", "Our list of phases has no other structure of this formula, so none was compared.", "Where the moments lie on non-metals, the gap in r²SCAN can be far narrower than a hybrid functional's.", "r²SCAN can choose the wrong magnetic order, or give one to a crystal that really has none."], "caution": "Some of these results are doubtful; see the notes after them.", "structure": {"cell": {"a": 4.561, "b": 6.55, "c": 4.68, "beta": 90.46}, "sites": [["Na", "1a", 0, 0, 0], ["Li", "2l", 0.5, 0.2707, 0.5], ["Pd", "1b", 0, 0.5, 0], ["F", "2m", 0.3239, 0, 0.3841], ["F", "2n", 0.2739, 0.5, 0.3129], ["F", "4o", 0.2158, 0.2839, 0.8223]], "relaxed_in": "r²SCAN", "before_relaxation": {"source": "a calculated one from the Alexandria database", "space_group": "P2/m", "cell": {"a": 4.665, "b": 6.676, "c": 4.79, "beta": 90.79}, "sites": [["Na", "1a", 0, 0, 0], ["Li", "2l", 0.5, 0.2706, 0.5], ["Pd", "1b", 0, 0.5, 0], ["F", "2m", 0.3192, 0, 0.3915], ["F", "2n", 0.2745, 0.5, 0.3116], ["F", "4o", 0.2138, 0.284, 0.823]]}}, "values": {"formation_energy_eV_per_atom": -2.197, "energy_above_hull_meV_per_atom": 43, "cohesive_energy_eV_per_atom": 3.48, "band_gap_eV": 1.18, "gap_is_direct": false, "least_direct_gap_eV": 1.27, "density_g_per_cm3": 3.51, "volume_Å3_per_atom": 11.65, "magnetic_order": "ferromagnetic", "kind_of_order_is_decided_in_this_method": false, "net_moment_μB_per_formula_unit": 1.0, "dimensions_of_bonding": 3, "is_polar": false, "nearest_neighbours_Å": {"Pd–F": 1.92, "F–F": 1.93, "Li–F": 2.0, "Na–F": 2.27}, "neighbours": {"Na": "6 F (4 at 2.27 and 2 at 2.32 Å) [NaF₆ octahedron, angles 70 to 110°]", "Li": "6 F (2 at 2.00 and 4 at 2.02 Å) [LiF₆ octahedron, angles 57 to 110°]", "Pd": "6 F at 1.92 Å [PdF₆ octahedron, angles 85 to 95°]", "F1": "1 F at 1.93 Å, 2 Li at 2.02 Å and 1 Na at 2.32 Å", "F2": "1 Pd at 1.92 Å and 2 Li at 2.02 Å", "F3": "1 Pd at 1.92 Å, 1 Li at 2.00 Å and 1 Na at 2.27 Å"}, "shortest_distances_of_other_pairs_Å": {"Li–Li": 3.0, "Na–Pd": 3.28, "Li–Pd": 3.58, "Na–Li": 3.71}, "lowest_mixture_of_other_formulas": [{"formula": "Li2PdF6", "space_group": "P4_2/mnm", "share_of_atoms": 0.375, "formation_energy_eV_per_atom": -2.296, "structure_is_from": "the Materials Project"}, {"formula": "Na2PdF6", "space_group": "P321", "share_of_atoms": 0.375, "formation_energy_eV_per_atom": -2.256, "structure_is_from": "the Materials Project"}, {"formula": "LiF", "space_group": "Fm-3m", "share_of_atoms": 0.167, "formation_energy_eV_per_atom": -3.171, "structure_is_from": "the Materials Project"}, {"formula": "F2", "space_group": "C2/c", "share_of_atoms": 0.083, "formation_energy_eV_per_atom": -0.048, "structure_is_from": "the Materials Project"}], "energy_above_that_mixture_meV_per_atom": 43}, "notes_on_the_results": {"notes": ["DFT reaches this structure both by itself and after a learned potential has taken the relaxation's first steps. No distortion of lower symmetry was looked for, except any that an order of spins or orbitals brings, so the crystal may be unstable against one.", "The lowest orders that were compared lie within 1 meV per magnetic atom of each other, so in this method the crystal would order only below about 10 K, if at all, unless other pairs of spins couple more strongly.", "Through its 6 F, Na shares edges with 2 Pd, and corners with 8 Li. Through its 6 F, Li shares edges with 2 Li, and corners with 4 Na and 4 Pd. Through its 6 F, Pd shares edges with 2 Na, and corners with 8 Li.", "The magnetic order is undecided, since the lowest states are too close to rank with confidence.", "The band gap is indirect, from the zone-boundary point k = (0.5, 0.5, −0.5) to the zone-boundary point k = (0.5, 0.5, 0). Both edges of the gap belong to the minority spin. The least direct gap within one spin lies at the zone-boundary point k = (0.5, 0, −0.5). Here k is in the reciprocal axes of the conventional cell."]}, "run_times": {"relaxation_and_ground_state": ["The learned potential PET-MAD, first guess at the structure, which DFT may not use (12 atoms): 12 s on 4 vCPUs (Intel Xeon).", "r²SCAN single point, 15 runs: from 10 s (12 atoms, 54 k-points, light settings) to 28 s (24 atoms, 24 k-points, spin-polarised, light settings) on 4 vCPUs (Intel Xeon), summing to 4.1 min.", "r²SCAN single point, 2 runs (spin-polarised): 17 s (12 atoms, 256 k-points) and 30 s (24 atoms, 128 k-points) on 16 vCPUs (Intel Xeon).", "r²SCAN relaxation (12 atoms, 288 k-points, spin-polarised, 9 steps): 39 s on 16 vCPUs (Intel Xeon).", "r²SCAN relaxation (12 atoms, 36 k-points, spin-polarised, 5 steps): 15 s on 4 vCPUs (Intel Xeon).", "r²SCAN single point, 8 runs (spin-polarised, light settings): from 23 s (24 atoms, 24 k-points) to 69 s (24 atoms, 32 k-points) on 4 vCPUs (Intel Xeon), summing to 6.0 min.", "r²SCAN single point with band energies, 3 runs (12 atoms, 256 k-points, spin-polarised): from 9 s (bands at 45 k-points) to 31 s (bands at 159 k-points) on 16 vCPUs, summing to 55 s.", "Together these used 80 vCPU-minutes."]}}